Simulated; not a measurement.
{"title": "the first reaction of F• near the Ge–Si back bond of (*Si)GeF₃, on Si(100)-(2×1), with one F on each dimer atom (after 2 F₂)", "sort": "an etchant's first reaction at a bond", "process": "chemical etching, by neutral molecules or atoms in a vacuum, with no ions, light or solvent", "equation": "the surface + F(g) → F (on the site's own Ge49), with the surface's Si42–Si50 and Ge49–F81 parted, and Si50–F81 formed", "notation": "A star marks an atom that is bound to the rest of the solid, a dot a dangling bond, and (g) one molecule or atom in the gas.", "surface": "Si(100)-(2×1), with one F on each dimer atom. Ge took the place of the reacting Si atom. The surface had already been through (*Si)₂(*SiF)GeF + F₂(g) → (*Si)₂GeF₂ + *SiF₂. Then came (*Si)₂GeF₂ + F₂(g) → (*Si)GeF₃ + *SiF. Each earlier step gave the lowest such product that a search found, whatever its barrier. A freer search of one of those steps ended with another bond broken, and the search for this step didn't start from that form, whatever its energy.", "molecules": ["F, fluorine atom"], "method": {"slab": "The slab was cut from the bulk crystal, with 7 atomic layers and an H-capped back. The lowest 2 layers and their H are held. For this record DFT relaxed all but the 32 held atoms of the slab's 84 (GeSi₅₅H₁₆F₁₂), in a periodic cell of 10.87 by 10.87 Å at 90° (1.18 nm²) that is 25 Å high.", "dft": "Plane-wave PAW DFT, with a cutoff of 570 eV (around which the plane waves fade out), a 2×2 mesh of k-points shifted from Γ by 0.5 and 0.5 of a step, Gaussian smearing of 0.01 eV and a dipole correction. Each gas is one molecule in a box, at the same cutoff. Structures were converged on r²SCAN+rVV10's own forces, to 0.03 eV/Å unless a doubt says otherwise, by our optimiser, in which a learned potential only chooses the next point. Each energy is then a single point with a search for lower electronic states, magnetic ones included. The values in HSE06-D3(BJ), rev-vdW-DF2 and RPBE are such single points on r²SCAN+rVV10's structures, and not those methods' own minima or saddles. RPBE has no dispersion term, so can put a state that dispersion binds, as it does a large adsorbed molecule, far too high.", "search": "Paths were searched with the potential PET-MAD (PET-MAD-S 1.6, learned from r²SCAN without spin), with D3(BJ) added. From 2 choices of reacting atoms it relaxed 80 poses with the bonds half made, tried to climb from 3 of them to saddles, and drove the bonds from 10 other starts, and found 5 paths, repeats included. The choices were of these sorts: at the reacting atom; at its neighbour. One of the lowest paths was then tried in DFT. A lower path, or another reaction altogether, may exist. Any barrier between the gas and the path's start wasn't searched for in DFT. Beside those counts, a second search from 23 new starts, with another learned potential, offered DFT no further path. Paths that begin after some other reaction were refused. That was so for 5 of the first search's tries, so another reaction may come first.", "clusters": "A value “on a cluster” is the slab's in HSE06-D3(BJ), plus the named method's less HSE06-D3(BJ)'s on H14F5GeSi9, which is cut from each structure around the reacting atoms, with H on its 14 cut bonds. A gas is its own cluster. Those runs are the DFT code's, all-electron and scalar-relativistic, with the functionals in x2c-TZVPPall with added diffuse functions, and with no counterpoise correction. Whatever the cluster leaves out, such as most of a molecule's binding by dispersion, stays the hybrid's. As a test of the cut, the change from r²SCAN+rVV10 to HSE06-D3(BJ) in the reaction energy differs by 0.01 eV between cluster and slab, or 0% of that value.", "zero_point_terms": "They are harmonic, from the vibrations of 8 atoms at and around the reacting bonds, with all the others held.", "warnings": "The optimiser's points go through the program's interface for dynamics, which can warn of a trajectory's energy whenever the search jumps to an unrelated structure. A real change of electronic state at a given structure shows against its single point, and is then listed as a doubt."}, "known_errors": ["For five abstractions of H from silanes and germane by H or Br atoms in the gas, whose measured activation energies are 0.03 to 0.22 eV, r²SCAN+rVV10 and HSE06-D3(BJ) gave no barrier, and CCSD(T) on r²SCAN+rVV10's paths was 67% too low, so all missed our mark. The highest step of one atom's removal didn't predict the measured activation energies of eight whole etches of Si and SiO₂, and missed our mark. Three of those, all by halogens or their atoms, had a stage for which no path to a stable product was found, and the other five were off by 0.8 eV on average (about 80%).", "In a random 44 steps with a whole barrier, a harder search from another seed moved that by a mean 0.04 eV (3%), and lowered no highest saddle by over 0.05 eV, but in two it found only a barrier 0.3 or 0.5 eV (5 or 48%) higher. Of eight with a partial or stray path, it lowered one by 1.05 eV (75% of those barriers' mean). Of 11 with no barrier, it gave a saddle in one. ", "Energies are electronic ones, extrapolated to no smearing, with no zero-point, thermal or entropy terms and no spin–orbit coupling. They hold for this slab and coverage, and the slab's size wasn't varied for this case.", "A surface that earlier steps prepared may not be in its lowest form. ", "Only this bond was searched, so the etchant may react more easily at another. "], "doubts": ["Semilocal DFT spreads an unpaired electron too widely, which usually lowers a radical's barriers, and can remove them.", "Some of these results are doubtful; see the notes after them."], "reacting_bonds": {"mechanism_searched": "A search for the cleavage of just this bond found no path from the whole etchant and surface. So this one asked only for the radical's binding to either of its atoms, and the equation tells what followed. A further try then did find a path for that cleavage, which has a record of its own.", "how_the_search_began": "at the reacting atom", "bonds_to_form": ["Ge49–F85"]}, "outcome": "No barrier was found along this path. DFT followed it downhill to the reacted state. It starts 0.13 eV below the reactants apart, with the gas's nearest atom 3.0 Å from one of the surface's.", "values": [{"quantity": "barrier from the path's start to its end", "definition": "No saddle was found, in r²SCAN+rVV10. The other methods didn't test that.", "eV": {"r²SCAN+rVV10": 0.0}}, {"quantity": "reaction energy", "definition": "The energy of the path's end less that of the reactants apart. It's negative where the step releases energy. The product is the minimum in which this path ends, and may not be the lowest.", "eV": {"r²SCAN+rVV10": -3.63, "HSE06-D3(BJ)": -3.35, "rev-vdW-DF2": -3.75, "RPBE": -3.22, "ωB97M-V on a cluster": -3.45}, "agreement": "The slab's 3 methods with dispersion agree on the sign, and span 0.40 eV, or 11% of r²SCAN+rVV10's value. RPBE, without dispersion, has the same sign as r²SCAN+rVV10.", "zero_point_term_to_add_eV": {"r²SCAN+rVV10": 0.05}}], "states": {"about": "All of these are r²SCAN+rVV10's, unless a key names another method. An atom's number is its place in the cell, and a bonded neighbour is any atom within about 1.3 times the sum of the covalent radii, which at a saddle can be a mere contact. Energies count from the surface before the step, with any arriving gas far away. Bader's charges are left out where their basins were doubtful, and on a slab with covalent bonds between like atoms, where their signs can mislead. Löwdin's are on another scale, and are too positive by the electrons that their orbitals miss, as their mean shows. Atoms' moments are Hirshfeld's. A slab's gap and edges are those of the whole thin slab at its k-points, surface states and underside included, so they aren't the material's own. Those points omit Γ, so they can overstate even the slab's gap, and serve only to compare states. The dipole is the whole cell's, and is positive where its positive end is on top.", "in_order": [{"state": "the surface before the step", "is": "a minimum", "bonded_neighbours_Å": {"Ge49": "F81 1.70, F73 1.74, F83 1.75, Si41 2.38"}, "loewdin_charges_e": {"Ge49": 1.48, "mean of all atoms": 0.04}, "gap_eV": {"r²SCAN+rVV10": 1.61, "HSE06-D3(BJ)": 2.08}, "band_edges_from_the_vacuum_eV": {"r²SCAN+rVV10": {"highest_filled": -7.07, "lowest_empty": -5.46}, "HSE06-D3(BJ)": {"highest_filled": -7.46, "lowest_empty": -5.39}}, "dipole_e_Å": -1.22}, {"state": "the arriving gas", "is": "an atom of F", "bonded_neighbours_Å": {"F85": "none"}, "loewdin_charges_e": {"F85": 0.0, "mean of all atoms": 0.0}, "moments_muB": {"molecule": 1.0, "F85": 1.0}}, {"state": "the path's start", "is": "no minimum, but the point from which DFT's free relaxation began, as the potential's search placed it", "energy_eV": -0.13, "lengths_Å": {"Ge49–F85": 3.71}}, {"state": "the path's end", "is": "a minimum", "energy_eV": -3.63, "lengths_Å": {"Ge49–F85": 1.7}, "bonded_neighbours_Å": {"Ge49": "F85 1.70, F73 1.74, F83 1.76, Si41 2.41", "F85": "Ge49 1.70"}, "loewdin_charges_e": {"Ge49": 1.47, "F85": -0.44, "mean of all atoms": 0.05}, "moments_muB": {"cell": 1.0, "Si42": 0.42}, "gap_eV": {"r²SCAN+rVV10": 0.87, "HSE06-D3(BJ)": 1.19}, "dipole_e_Å": -1.25, "other_bonds_since_the_reactants": "Si50–F81 formed, and Si42–Si50 and Ge49–F81 parted"}]}, "structures": {"about": "Positions in Å of the reacting groups and the atoms that hold them, with the vacuum along +z. The minima and saddles are r²SCAN+rVV10's. The slab is periodic in its plane, so two bonded atoms may be printed a cell apart.", "the path's start": "Si41 4.23 6.94 13.72; Ge49 2.85 6.68 15.66; F73 2.70 8.34 16.14; F81 3.25 5.80 17.05; F83 1.16 6.35 15.36; F85 1.34 6.98 19.03", "the path's end": "Si41 4.30 7.00 13.82; Ge49 2.80 6.58 15.65; F73 2.79 8.19 16.30; F81 5.32 6.38 16.62; F83 1.12 6.50 15.12; F85 2.73 5.57 17.02"}, "notes_on_the_results": {"doubts": ["By the path's end, Si42–Si50 and Ge49–F81 parted too. The search didn't ask for that, and the energies include it."]}, "run_times": ["r²SCAN+rVV10 relaxation, with the learned potential PET-MAD choosing the steps, 17 runs (80 to 85 atoms): 28 to 2,008 s each on 16 vCPUs (AMD EPYC, Intel Xeon).", "r²SCAN+rVV10 single point, with a search for lower electronic states, 21 runs (80 to 85 atoms): 47 to 978 s each on 16 vCPUs (AMD EPYC, Intel Xeon).", "search for the lowest product with the learned potential PET-MAD and D3(BJ), 4 runs (82 to 85 atoms): 97 to 406 s each on 16 vCPUs (AMD EPYC).", "r²SCAN+rVV10 relaxation of a molecule in the DFT code, with the learned potential PET-MAD choosing the steps, 5 runs (1 to 5 atoms): 16 to 54 s each on 8 vCPUs (AMD EPYC, Intel Xeon).", "r²SCAN+rVV10 single point of a molecule in the DFT code, with a search for lower electronic states, 5 runs (1 to 5 atoms): 15 to 64 s each on 8 vCPUs (AMD EPYC, Intel Xeon).", "relaxations with the learned potential PET-MAD and D3(BJ) (84 atoms): 204 s on 8 vCPUs (AMD EPYC).", "search for the step's paths with the learned potential PET-MAD and D3(BJ), 2 runs (85 atoms): 1,020 to 1,553 s each on 16 vCPUs (AMD EPYC).", "starts for a second search with the learned potential PET-MAD and D3(BJ), 2 runs (85 atoms): 225 to 285 s each on 8 vCPUs (AMD EPYC).", "searches for saddles and their ends with a learned potential, and not DFT, 2 runs (85 atoms): 28 to 71 s each on one shared H100.", "r²SCAN+rVV10 search for saddles and their ends in the DFT code, with the learned potential PET-MAD choosing the steps, 2 runs (85 atoms): 1,428 to 4,529 s each on 16 vCPUs (AMD EPYC).", "first guesses at the step's saddles with the learned potential PET-MAD and D3(BJ) (85 atoms): 197 s on 16 vCPUs (Intel Xeon).", "relaxations with a learned potential, and not DFT (80 atoms): 10 s on one shared H100.", "checks of the proposed structures with the learned potential PET-MAD and D3(BJ) (85 atoms): 33 s on 8 vCPUs (AMD EPYC).", "rev-vdW-DF2 single point of a molecule in the DFT code, with a search for lower electronic states, 2 runs (1 to 5 atoms): 17 to 19 s each on 8 vCPUs (AMD EPYC, Intel Xeon).", "RPBE single point of a molecule in the DFT code, with a search for lower electronic states, 2 runs (1 to 5 atoms): 8 to 11 s each on 8 vCPUs (AMD EPYC).", "HSE06-D3(BJ) single point of a molecule in the DFT code, with a search for lower electronic states, 2 runs (1 to 5 atoms): 10 to 15 s each on 8 vCPUs (AMD EPYC).", "rev-vdW-DF2 single point, with a search for lower electronic states, 4 runs (80 to 85 atoms): 51 to 117 s each on 16 vCPUs (AMD EPYC).", "RPBE single point, with a search for lower electronic states, 4 runs (80 to 85 atoms): 50 to 127 s each on 16 vCPUs (Intel Xeon).", "HSE06-D3(BJ) single point, with a search for lower electronic states (84 atoms): 19 s on one H100.", "HSE06-D3(BJ) single point, with a search for lower electronic states, 3 runs (80 to 85 atoms): 14 to 19 s each on one H200.", "r²SCAN+rVV10 force constants by finite differences in the DFT code, 7 runs (80 to 85 atoms): 597 to 2,403 s each on 16 vCPUs (AMD EPYC 9755, Intel Xeon 6975P-C).", "r²SCAN+rVV10 force constants by finite differences in the DFT code, 2 runs (1 to 5 atoms): 24 to 125 s each on 8 vCPUs (AMD EPYC, Intel Xeon).", "single points of a molecule or a capped cluster in HSE06-D3(BJ), ωB97M-V, r²SCAN+rVV10, in a triple-zeta basis, in the DFT code, 7 runs (1 to 29 atoms): 3 to 166 s each on 8 vCPUs (AMD EPYC, Intel Xeon).", "search for open lines to the bond with the learned potential PET-MAD and D3(BJ) (85 atoms): 483 s on 16 vCPUs (AMD EPYC).", "r²SCAN+rVV10 search for a direct attack in the DFT code, with the learned potential PET-MAD choosing the steps, 5 runs (85 atoms): 2,468 to 4,758 s each on 16 vCPUs (AMD EPYC, Intel Xeon).", "rev-vdW-DF2 single points on 2 structures in the DFT code, with a search for lower electronic states (85 atoms): 290 s on 16 vCPUs (Intel Xeon).", "RPBE single points on 2 structures in the DFT code, with a search for lower electronic states (85 atoms): 301 s on 16 vCPUs (Intel Xeon).", "HSE06-D3(BJ) single points on 2 structures in the DFT code, with a search for lower electronic states (85 atoms): 790 s on 16 vCPUs (Intel Xeon).", "CCSD(T) of a molecule or a capped cluster in a triple-zeta basis, with MP2 in a quadruple-zeta one, in the DFT code (17 atoms): 91 s on 16 vCPUs (AMD EPYC).", "CCSD(T) of a molecule or a capped cluster in a triple-zeta basis, with MP2 in a quadruple-zeta one, in the DFT code, 3 runs (1 to 13 atoms): 5 to 581 s each on 8 vCPUs (AMD EPYC, Intel Xeon).", "CCSD(T) of a molecule or a capped cluster in a triple-zeta basis, with MP2 in a quadruple-zeta one, in the DFT code (18 atoms): 176 s on 32 vCPUs (AMD EPYC)."]}